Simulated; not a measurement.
{"formula": "Ba4Sr5Zn2", "space_group": "P2/m", "property": "relaxed structure and formation energy", "method": {"name": "r²SCAN", "program": "dft", "known_error": "On alloys and other crystals with few anions or none in our tests, it missed measured formation enthalpies by 0.05 eV per atom and volumes by 1.5% on average. Its competing phases and elements may have used any of our builds. Put on one zero, their energies agreed within 0.13 meV per atom in nine of ten, but about one magnetic run in fifty ended in another state."}, "notes": ["The hull is built from a list of measured and predicted phases of these elements, in the same method. Most of those were relaxed by a learned potential and then loosely by DFT, which in a few left the potential's cell as it was.", "The states at the Fermi level are averaged over about 0.1 eV.", "A label such as Ba1 counts that element's sites, in the structure's order.", "The formation energy is relative to bcc Ba, fcc Sr (ferromagnetic in r²SCAN, unlike the real metal; the moments lower that metal by about 8 meV per Sr atom) and hcp Zn.", "Our list of phases has no other structure of this formula, so none was compared.", "r²SCAN can give a metal moments that are too large, or that the real one lacks, and can choose the wrong order."], "caution": "Some of these results are doubtful; see the notes after them.", "values": {"formation_energy_eV_per_atom": -0.024, "energy_above_hull_meV_per_atom": 59, "cohesive_energy_eV_per_atom": 1.85, "band_gap_eV": 0.0, "states_at_fermi_level_per_eV_per_atom": 0.69, "unenhanced_sommerfeld_coefficient_mJ_per_K2_per_mol_of_atoms": 1.63, "density_g_per_cm3": 3.24, "volume_Å3_per_atom": 52.09, "magnetic_order": "ferromagnetic", "kind_of_order_is_decided_in_this_method": false, "net_moment_μB_per_formula_unit": 0.76, "dimensions_of_bonding": 3, "is_polar": false, "nearest_neighbours_Å": {"Zn–Zn": 3.19, "Ba–Zn": 3.41, "Sr–Zn": 3.69, "Sr–Sr": 4.01}, "neighbours": {"Ba1": "2 Zn at 3.43 Å (78° apart), 3 Ba (2 at 4.31 and 1 at 4.34 Å) and 8 Sr (2 at 4.35, 4 at 4.36 and 2 at 4.57 Å)", "Ba2": "4 Zn (2 at 3.41 and 2 at 3.45 Å), 4 Ba (1 at 4.27, 2 at 4.31 and 1 at 4.34 Å) and 6 Sr (2 at 4.45, 2 at 4.53 and 2 at 4.72 Å)", "Sr1": "6 Sr (2 at 4.01, 2 at 4.31 and 2 at 4.38 Å) and 4 Ba at 4.35 Å", "Sr2": "1 Zn at 3.69 Å, 5 Sr at 4.31 to 4.45 Å and 6 Ba (2 at 4.36, 2 at 4.45 and 2 at 4.72 Å)", "Sr3": "5 Sr at 4.01 to 4.39 Å and 6 Ba (2 at 4.36, 2 at 4.53 and 2 at 4.57 Å)", "Zn": "1 Zn at 3.19 Å, 6 Ba (2 at 3.41, 2 at 3.43 and 2 at 3.45 Å) and 1 Sr at 3.69 Å"}, "lowest_mixture_of_other_formulas": [{"formula": "Ba2Zn", "space_group": "I4/mmm", "share_of_atoms": 0.506, "formation_energy_eV_per_atom": -0.149, "structure_is_from": "the Materials Project"}, {"formula": "BaSr17", "space_group": "C2/m", "share_of_atoms": 0.468, "formation_energy_eV_per_atom": -0.006, "structure_is_by_analogy": true}, {"formula": "SrZn", "space_group": "Pnma", "share_of_atoms": 0.026, "formation_energy_eV_per_atom": -0.201, "structure_is_from": "the Materials Project"}], "energy_above_that_mixture_meV_per_atom": 59}, "structure": {"cell": {"a": 10.316, "b": 4.306, "c": 13.088, "beta": 99.74}, "sites": [["Ba", "2m", 0.3237, 0, 0.1854], ["Ba", "2m", 0.3305, 0, 0.5739], ["Sr", "1b", 0, 0.5, 0], ["Sr", "2n", 0.0425, 0.5, 0.3387], ["Sr", "2n", 0.3317, 0.5, 0.8784], ["Zn", "2n", 0.405, 0.5, 0.3906]], "relaxed_in": "r²SCAN", "before_relaxation": {"source": "a calculated one from the Alexandria database", "space_group": "P2/m", "cell": {"a": 10.17, "b": 4.3, "c": 12.965, "beta": 99.61}, "sites": [["Ba", "2m", 0.3236, 0, 0.1745], ["Ba", "2m", 0.3299, 0, 0.5746], ["Sr", "1b", 0, 0.5, 0], ["Sr", "2n", 0.0472, 0.5, 0.3361], ["Sr", "2n", 0.3331, 0.5, 0.873], ["Zn", "2n", 0.3981, 0.5, 0.3787]]}}, "notes_on_the_results": {"notes": ["DFT reaches this structure both by itself and after a learned potential has taken the relaxation's first steps. No distortion of lower symmetry was looked for, except any that an order of spins or orbitals brings, so the crystal may be unstable against one.", "The magnetic order is undecided, since a rougher run with opposed spins, which are slight within the atomic spheres, ended near or below parallel spins and wasn't followed up.", "A distortion to a lower symmetry shifts atoms by up to 0.07 Å, which is averaged out in the structure that is given."]}, "run_times": {"relaxation_and_ground_state": ["The learned potential PET-MAD, first guess at the structure, which DFT may not use (11 atoms): 14 s on 4 vCPUs (AMD EPYC).", "r²SCAN single point, 4 runs (11 atoms): from 18 s (60 k-points, light settings) to 57 s (20 k-points, spin-polarised) on 4 vCPUs, summing to 2.1 min.", "r²SCAN single point, 27 runs (spin-polarised, light settings): from 14 s (11 atoms, 72 k-points) to 2.2 min (11 atoms, 70 k-points) on 16 vCPUs, summing to 19 min.", "r²SCAN relaxation, 15 runs (11 atoms): from 13 s (160 k-points, 2 steps) to 6.4 min (72 k-points, spin-polarised, 13 steps) on 16 vCPUs (AMD EPYC), summing to 27 min.", "r²SCAN single point with band energies (11 atoms, 160 k-points, bands at 138 k-points, spin-polarised): 3.6 min on 16 vCPUs (AMD EPYC).", "Together these used 13 vCPU-hours."]}}